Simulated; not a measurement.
{"formula": "Sr4GeP", "space_group": "P4/mmm", "property": "magnetic ground state among collinear orders", "method": {"name": "r²SCAN", "program": "dft", "known_error": "On metals with no moment on V to Ni or in an f shell in our tests, it told rightly whether a magnet has a net moment or is an antiferromagnet in 4 of 7, gave moments to 7 of 18 that have no magnetic order, and made weak magnets' moments several times too large. Its competing phases and elements may have used any of our builds. Put on one zero, their energies agreed within 0.13 meV per atom in nine of ten, but about one magnetic run in fifty ended in another state."}, "notes": ["The moments are spins alone, and a site's is that within a sphere whose radius is about 0.4 of its atom's shortest bond.", "The polarisation is averaged over about 0.1 eV."], "caution": "Some of these results are doubtful; see the notes after them.", "values": {"magnetic_order": "ferromagnetic", "kind_of_order_is_decided_in_this_method": false, "net_moment_μB_per_formula_unit": 0.85, "magnetisation_T": 0.048, "site_moments_μB": {"Sr": 0.04}, "spin_polarisation_at_fermi_level_percent": 6, "list_of_orders": [{"order": "parallel spins", "energy_meV_per_magnetic_atom": -2.8}, {"order": "no moments", "energy_meV_per_magnetic_atom": 0}]}, "structure": {"cell": {"a": 5.268, "c": 7.436}, "sites": [["Sr", "4i", 0, 0.5, 0.2538], ["Ge", "1a", 0, 0, 0], ["P", "1d", 0.5, 0.5, 0.5]], "relaxed_in": "r²SCAN", "starting_structure": "a calculated one from the Alexandria database"}, "ground_state": {"method": "r²SCAN", "program": "dft", "energy_above_hull_meV_per_atom": 25}, "notes_on_the_results": {"notes": ["By their coarse meshes of k-points, the list's energies can be several meV off.", "The magnetic order is undecided, since a rougher run with opposed spins, which are slight within the atomic spheres, ended near or below parallel spins and wasn't followed up. The values are for the lowest of the other states. DFT often gives a metal weak moments that the real one lacks, so this one's may not be real.", "No state is clearly lower than this one, of those found from seven collinear starts. The list's distances and energies, per Sr or Ge atom, are from rougher runs with fewer k-points, on the structure relaxed from parallel spins. With the full k-points, and relaxed only where that promised a gain, the best other state lies 4.4 meV per Sr or Ge atom higher. Most of the moment lies outside the spheres of the atoms that count as magnetic, so these energies aren't couplings between those atoms' spins. One rougher run, whose opposed spins are slight within the atomic spheres, ended 2.2 meV per Sr or Ge atom below parallel spins, and isn't counted among the other states. So parallel spins may lead by less or not at all.", "It isn't a half-metal: the minority spin has a gap of 0.67 eV, but the Fermi level lies 0.13 eV above it."]}}